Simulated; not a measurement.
{"formula": "CaScGe", "space_group": "P4/nmm", "property": "Bader charges", "method": {"name": "r²SCAN, with Bader's analysis of the density", "program": "our DFT code", "known_error": "In our tests on over 100 crystals, our DFT code's and VASP's mean charges of an element differed by 0.01 e in the median, and by about 0.3 e at most, in perchlorates, where our DFT code's match a calculation with all the electrons."}, "notes": ["A Bader charge is not an oxidation state: in a salt it's usually smaller, and in an alloy it also counts how the atoms share the space.", "Our own script averages the atoms' charges, and gives any maximum of the density on a bond between two like atoms of a non-metal or metalloid to those atoms.", "Electrons between the atoms, as in an electride, count as an atom's unless the density has a maximum there.", "The remaining notes are on the crystal's structure and ground state.", "r²SCAN can give a metal moments that are too large, or that the real one lacks, and can choose the wrong order."], "structure": {"origin_choice": 2, "cell": {"a": 4.432, "c": 7.6}, "sites": [["Ca", "2c", 0.25, 0.25, 0.3557], ["Sc", "2a", 0.75, 0.25, 0], ["Ge", "2c", 0.25, 0.25, 0.766]], "relaxed_in": "r²SCAN", "starting_structure": "a calculated one from the Alexandria database"}, "values": {"mean_charges_e": {"Ca": 1.34, "Sc": 1.25, "Ge": -2.6}, "mean_basin_volumes_Å3": {"Ca": 16.2, "Sc": 14.2, "Ge": 44.2}}, "ground_state": {"method": "r²SCAN", "program": "our DFT code", "energy_above_hull_meV_per_atom": 38, "magnetic_order": "ferromagnetic"}, "run_times": {"this_property": ["Our DFT code, r²SCAN single point with Bader charges (6 atoms, 576 k-points, spin-polarised): 43 s on 4 vCPUs (AMD EPYC)."]}}